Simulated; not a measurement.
{"formula": "InGeTe3", "space_group": "P-31m", "property": "point defect", "of": {"defect": "O on Te's site"}, "method": {"name": "HSE06 supercell at one k-point, with the atoms held where r²SCAN+rVV10 left them after a search in PBEsol, and corrected for its size", "program": "VASP 6.6.1, with our DFT code for the band gap and the permittivities, and pydefect 0.10.1 for the correction", "known_error": "This sort of defect wasn't checked systematically, but donors' levels deeper than 0.1 eV were 0.3 eV from measured ones on average, and anion vacancies' 0.5 eV."}, "notes": ["Charges from +2 to −2 were calculated, in a supercell of 50 atoms whose images lie 10.2 Å apart. There, at one mean-value k-point, away from Γ, VASP relaxed 17 defect structures with PBEsol, and then, with r²SCAN+rVV10, the best at each charge that the defect held. A relaxation stops, often at its first step in the second functional, once it is predicted to gain under 4 meV more in the first or 8 meV in the second, and that gain is counted. One that runs out of steps may have up to 50 meV left. The size correction (after Kumagai and Oba) uses a static permittivity of 10 to 22 by axis.", "An electron that might trap itself beside it wasn't sought. Only the nearest neighbours are listed, so longer bonds may be left out.", "The remaining notes are on the crystal's structure and ground state.", "Without spin–orbit coupling, a narrow gap in r²SCAN+rVV10 of a compound of Sb, Te, Hg or Tl can be too wide as well as too narrow.", "With spin–orbit coupling a gap in r²SCAN+rVV10 is usually too narrow, so it needn't be nearer the real one than the gap without."], "caution": "Some of these results are doubtful; see the notes after them.", "values": {"host_band_gap_eV": 1.05, "stable_charges": [2, 0], "further_charges_may_be_stable": true, "transition_levels": [{"charges": "+2/0", "above_valence_band_eV": 0.02, "below_conduction_band_eV": 1.03}]}, "structure": {"cell": {"a": 7.145, "c": 7.215}, "sites": [["In", "2c", "1/3", "2/3", 0], ["Ge", "2e", 0, 0, 0.1667], ["Te", "6k", 0.3468, 0, 0.2639]], "relaxed_in": "r²SCAN+rVV10", "starting_structure": "a calculated one, made by putting other elements into a structure from the Materials Project or the Crystallography Open Database and relaxing it with the learned potential PET-OMat"}, "ground_state": {"method": "r²SCAN+rVV10", "program": "our DFT code", "energy_above_hull_meV_per_atom": 0, "magnetic_order": "none"}, "notes_on_the_results": {"notes": ["VASP then ran HSE06 on four of the defect's structures and on the perfect cell, with the atoms held. Those are the states that were stable in r²SCAN or might become so, and the hybrid hasn't tested any other charge. The valence-band top is the perfect cell's highest level, moved by r²SCAN's step from its k-point to the true top, and the gap of 1.1 eV is HSE06's by our DFT code. These values leave out spin–orbit coupling, which narrows the ground state's gap by 0.24 eV.", "As the Fermi level rises through the gap, the defect's charge goes from +2 to 0. (+2/0) lies 0.02 eV above the valence-band top and 1.03 eV below the conduction-band bottom. It takes more than one electron at once, and there the charge +1 lies at most 0.02 eV higher (which is what a free hole adds to the charge of 0), so the size of any negative U isn't known. No negative state was found to be stable in the gap (though the crossing (0/−2) lies only 0.10 eV inside the conduction band).", "Counting from the valence-band top, the study from r²SCAN+rVV10's energies, in the same gap, has no level in the gap.", "At a charge of 0, it has 1 Ge at 1.83 Å and 2 In at 2.34 Å, where Te had 1 Ge at 2.58 Å and 2 In at 3.01 Å, and lies 1.0 Å off the site. At a charge of +2, it has 1 Ge at 1.82 Å and 2 In at 2.32 Å, where Te had 1 Ge at 2.58 Å and 2 In at 3.01 Å, and lies 1.0 Å off the site, and one Te atom has moved 1.2 Å off its site.", "That near the valence-band top, and at so high a charge, (+2/0) may not lie in the gap at all, given the error of the correction for the cell's size."]}, "run_times": {"this_property": ["Our DFT code, r²SCAN single point, 2 runs (10 atoms): 10 s (4×4×4 k-mesh) and 15 s (150 k-points) on 4 vCPUs (AMD EPYC).", "Our DFT code, r²SCAN single point with band energies (10 atoms, 81 k-points, bands at 65 k-points): 20 s on 16 vCPUs (Intel Xeon).", "Our DFT code, r²SCAN single point with band energies, 4 runs (10 atoms): from 11 s (4×4×4 k-mesh, bands at 4 k-points) to 24 s (81 k-points, bands at 54 k-points) on 4 vCPUs (AMD EPYC), summing to 68 s.", "Our DFT code, HSE06 single point with band energies (10 atoms, 4×4×4 k-mesh, bands at 5 k-points): 2.1 min on 16 vCPUs (AMD EPYC).", "Our DFT code, r²SCAN DFPT Γ-point phonons, permittivity and Born charges with their ground state (10 atoms, 81 k-points, further k-points of its own for the field's response): 75 s on 16 vCPUs (AMD EPYC).", "pydefect, finite-size charge corrections, 20 runs: 2 to 3 s each on 4 vCPUs, summing to 41 s.", "Its runs, timed or not, include those on the perfect crystal, and the semilocal search for the defect's structures."]}}